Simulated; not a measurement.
{"series": "A vacancy on Sb's site in GaSb, at each charge, as a scatterer of heat", "what_changes": "the charge", "about": "These values are gathered from the members' own records, and the series may have further members that aren't given here. A pair of members is compared in the methods that have both. The methods disagree on it if two put it in opposite orders, each by more than any stated margin, and it's otherwise too close to tell if one is within that margin. Signs are counted likewise. A percentage is null where the mean size is within the margin. Agreement between methods doesn't show that they're right.", "quantities": [{"quantity": "the thermal resistivity that 1e20 defects per cm³ add at 300 K, in m K/kW", "methods_and_checks": ["Each value is from VASP's force constants in that method, our T-matrix for one defect, and phono3py's Boltzmann equation, with our own sum over the three lowest branches. HSE06 and PBEsol take part of their force constants from r²SCAN, so the three aren't independent. Scattering by free carriers is left out, and for dopants that give them the measured added resistivity is typically four times r²SCAN's. For other impurities r²SCAN's is typically off by a factor of 1.6, either way. Both missed our pass mark of 1.5. Defects nearly always lower the conductivity, so the tally of signs says little here."]}, {"quantity": "the fall in the conductivity, as a mean over directions, at 300 K with 1e20 defects per cm³, in per cent", "methods_and_checks": ["Each value is from VASP's force constants in that method, our T-matrix for one defect, and phono3py's Boltzmann equation, with our own sum over the three lowest branches. HSE06 and PBEsol take part of their force constants from r²SCAN, so the three aren't independent. Scattering by free carriers is left out, and for dopants that give them the measured added resistivity is typically four times r²SCAN's. For other impurities r²SCAN's is typically off by a factor of 1.6, either way. Both missed our pass mark of 1.5. Defects nearly always lower the conductivity, so the tally of signs says little here."]}]}